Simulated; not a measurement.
{"material": "amorphous SiO₂/largely crystalline HfO₂ with an oxide layer of Mg, at 3.6×10¹⁴ cations/cm²", "family": "thinner and thicker dipole layers between amorphous silica and largely crystalline hafnia", "design": {"dopant": "Mg", "codopant": null, "share": 50, "cations": 4}, "added_cations_1e14_per_cm2": {"Mg": 3.63}, "method": "Learned potentials made this structure. NEP89 quenched the two films, and PET-MAD relaxed them, and then, with every mass set to 25 u, melted the middle of the stack at 5000 K, held it at 3200 K for 4.5 ps, cooled it to 1400 K in 9 ps and then to 100 K, and relaxed it. r²SCAN at 500 eV (PAW, Γ point, dipole correction) then relaxed it for up to 12 steps, towards 0.12 eV/Å. Atoms tagged 0 stayed where the potentials put them, and those tagged 2 moved as one body. The undoped stacks' and crystalline oxides' values were calculated beforehand in the DFT code, with the same PAW files. A threshold shift is the vacuum step of a blank, which is the same stack with a layer of HfO₂, less this stack's. The blank's layer has as many cations as this one. What HSE06 adds to the blank is taken from a blank with eight. No cell was tested for whether bonds still join the silica to the hafnia.", "check_against_measurements": "At this dose the method failed its check. With La, Al and Y, mean shifts from the blank were 0.165 V off, where predicting no shift gives 0.166, though the three came out in the measured order. From the stack with no layer, which wasn't the check's zero, they were 0.05 V off. The measured values were interpolated or scaled from other doses, and the other elements and quantities are unchecked at this one. Measured with Mg alone, in other stacks: −0.2 V (Ritzenthaler et al., ICICDT 2015) and −0.5 V (Sato et al., VLSI Symposium 2008), both at unknown doses.", "limits": "There is no silicon channel, gate metal or fixed charge, and the layer was put at the interface by hand. The potentials have no explicit long-range electrostatics. PET-MAD's energies favour large dipoles more than r²SCAN's do, so it probably exaggerates differences between layers. The slab's free faces can set its gap. The melt's height is fixed by an assumed volume for each oxide, which the added thickness mostly repeats.", "note": "This is one small glass. Its step scatters from glass to glass by 0.6 to 1.2 V, depending on the layer, so only the mean of many is a prediction. A state's shares are as the DFT code divides it among the atoms, and another division would give other shares.", "zero_of_the_shifts": "The blank only adds HfO₂ to HfO₂, which should shift nothing, yet its vacuum step lies 0.21 ± 0.05 V from that of the stack with no layer, for an unknown cause. So the zero of these shifts is unsure by about that much, and those from the blank were mostly more negative than the measured ones.", "threshold_shift_of_all_cells_V": {"mean": -0.235, "standard_error": 0.078, "cells": 127, "mean_from_the_stack_with_no_layer": -0.021}, "r2SCAN": {"vacuum_step_hafnia_less_silica_eV": -2.046, "slab_gap_eV": 3.33, "highest_filled_state_shares": {"O": 0.94, "Si": 0.04, "Hf": 0.01, "Mg": 0.01}, "lowest_empty_state_shares": {"O": 0.39, "Si": 0.0, "Hf": 0.61, "Mg": 0.0}, "threshold_shift_V": 0.963, "largest_force_left_eV_per_angstrom": 0.113, "dopants": {"Mg": {"effective_coordination_number": 4.08, "oxygen_bond_angstrom": 2.047, "share_of_its_oxygens_on_Si": 0.83, "share_of_its_oxygens_on_Hf": 0.33}}, "Si_O_Si_bridges": 42, "oxygens_on_one_Si": 12, "O_O_bonds": 0}, "structure_from_the_learned_potentials": {"cell_angstrom": [10.5, 10.5, 28.0], "elements": "O O Si Si Si Si O Si O O O Si O O O O O O O O Si Si Si Si O O O O O O O Si O O O O O O Si O Si O O O Si Si Si Si O O Si Si Si O O O Si O O O O O O Si Si Si O O O O O O Hf O O O Hf O Hf O O Hf Hf O Hf O O O O Hf O Hf Hf O O O O O O O O O O O O O O O O Hf O O Hf Hf O Hf O O O O Hf Hf Hf O Hf Hf Hf Hf O O O O O O Hf O O O O Hf Hf O O Hf Mg Mg O Mg O O O Mg", "tags": "01000011111001110101001001000010001001101101101111101111101100010011000011211122222122212221112211222121211111121222211212121221121122211211212111111111", "positions_angstrom": [[1.488, 1.186, 7.266], [3.257, 1.368, 10.09], [5.208, 3.607, 6.61], [2.001, 6.512, 8.831], [0.108, 1.765, 7.961], [2.524, 10.424, 7.04], [5.81, 7.578, 15.02], [6.704, 8.221, 13.828], [3.444, 3.345, 13.554], [6.664, 8.269, 10.441], [1.233, 2.325, 14.521], [10.142, 4.735, 8.26], [2.964, 9.984, 8.559], [5.348, 4.223, 15.165], [4.584, 9.763, 10.678], [8.042, 7.592, 13.129], [0.076, 7.246, 5.467], [4.759, 5.54, 12.993], [6.92, 10.474, 6.479], [4.395, 7.135, 10.951], [5.449, 0.636, 6.813], [6.545, 5.991, 6.752], [4.01, 5.686, 11.559], [3.738, 6.014, 6.475], [5.057, 3.62, 8.227], [6.764, 4.013, 10.244], [7.717, 6.801, 5.996], [5.443, 2.107, 6.133], [2.614, 6.814, 5.643], [1.752, 9.341, 6.108], [1.833, 7.269, 10.248], [5.653, 4.68, 9.29], [9.348, 0.839, 7.451], [1.266, 7.563, 7.835], [9.107, 7.901, 10.657], [9.539, 5.99, 7.44], [3.376, 6.123, 8.06], [2.422, 7.878, 12.792], [8.288, 4.081, 10.803], [9.103, 8.836, 6.582], [5.281, 8.421, 11.193], [0.478, 1.69, 9.576], [10.342, 3.314, 7.48], [1.057, 0.047, 11.407], [10.242, 1.858, 14.989], [9.23, 7.217, 6.396], [2.352, 2.199, 13.294], [4.124, 4.626, 14.2], [4.402, 4.783, 10.307], [9.184, 4.392, 9.484], [1.738, 1.333, 10.682], [4.172, 0.146, 9.438], [1.616, 6.88, 11.828], [9.429, 3.176, 15.495], [8.373, 5.454, 11.709], [0.081, 6.746, 12.352], [9.008, 6.902, 11.95], [7.96, 9.428, 8.676], [1.571, 2.496, 11.84], [8.273, 10.321, 11.316], [6.523, 4.466, 6.184], [3.907, 4.44, 6.047], [3.986, 0.092, 6.293], [8.052, 9.084, 10.269], [1.427, 7.761, 6.218], [8.323, 10.082, 7.249], [8.688, 2.758, 11.564], [2.434, 5.466, 11.88], [5.176, 6.732, 6.285], [1.083, 5.178, 8.871], [6.45, 5.825, 8.403], [5.37, 0.556, 8.432], [7.507, 1.462, 18.439], [4.161, 5.78, 17.097], [7.559, 4.27, 20.711], [9.355, 0.316, 18.842], [5.978, 9.134, 16.437], [0.513, 5.863, 16.788], [7.56, 8.05, 22.09], [0.564, 6.804, 20.509], [4.06, 4.275, 20.721], [5.81, 5.386, 20.994], [4.058, 8.053, 22.096], [10.412, 0.894, 16.422], [5.81, 0.142, 21.003], [0.56, 4.274, 20.72], [9.309, 1.505, 22.483], [6.064, 2.728, 17.949], [2.309, 1.509, 22.49], [4.059, 2.805, 22.114], [5.81, 1.507, 22.48], [0.607, 7.167, 18.409], [7.634, 6.855, 18.353], [2.25, 5.695, 18.796], [2.31, 9.202, 22.527], [2.31, 3.954, 22.533], [3.663, 3.281, 17.389], [7.05, 9.676, 14.511], [9.306, 3.95, 22.532], [0.562, 9.528, 20.71], [4.052, 1.556, 20.527], [5.94, 8.175, 18.29], [2.308, 6.759, 22.474], [4.013, 8.25, 16.599], [7.558, 1.552, 20.525], [0.925, 3.402, 17.501], [3.062, 0.805, 13.248], [5.878, 5.656, 18.894], [7.472, 0.158, 16.94], [2.361, 4.788, 16.93], [9.549, 1.015, 13.791], [4.048, 6.804, 20.51], [9.212, 9.487, 17.203], [0.562, 8.052, 22.095], [5.812, 9.198, 22.522], [2.31, 0.148, 21.008], [7.56, 9.524, 20.704], [0.545, 8.75, 17.006], [2.261, 9.231, 14.972], [4.058, 9.529, 20.71], [2.512, 9.576, 16.82], [0.559, 2.805, 22.115], [4.225, 1.556, 18.261], [9.311, 6.755, 22.462], [0.381, 1.708, 18.317], [9.31, 5.385, 20.994], [2.309, 5.392, 20.999], [4.148, 7.19, 18.449], [5.798, 0.435, 18.994], [5.813, 3.951, 22.533], [9.058, 2.826, 18.299], [2.237, 0.737, 18.489], [5.808, 6.758, 22.461], [0.561, 1.557, 20.528], [7.56, 2.803, 22.111], [9.274, 8.151, 18.733], [9.379, 5.629, 18.85], [9.308, 9.195, 22.52], [7.863, 8.099, 16.666], [5.683, 4.476, 17.072], [9.311, 0.142, 21.003], [2.944, 5.492, 14.98], [7.558, 6.798, 20.506], [9.515, 4.405, 17.073], [9.813, 1.217, 11.567], [3.36, 7.551, 14.599], [5.551, 8.616, 12.755], [7.869, 0.318, 13.197], [4.34, 0.233, 16.796], [2.406, 8.272, 18.564], [7.614, 5.249, 16.956], [2.014, 9.761, 13.045]]}, "structure_after_r2SCAN": {"cell_angstrom": [10.5, 10.5, 28.0], "elements": "O O Si Si Si Si O Si O O O Si O O O O O O O O Si Si Si Si O O O O O O O Si O O O O O O Si O Si O O O Si Si Si Si O O Si Si Si O O O Si O O O O O O Si Si Si O O O O O O Hf O O O Hf O Hf O O Hf Hf O Hf O O O O Hf O Hf Hf O O O O O O O O O O O O O O O O Hf O O Hf Hf O Hf O O O O Hf Hf Hf O Hf Hf Hf Hf O O O O O O Hf O O O O Hf Hf O O Hf Mg Mg O Mg O O O Mg", "tags": "01000011111001110101001001000010001001101101101111101111101100010011000011211122222122212221112211222121211111121222211212121221121122211211212111111111", "positions_angstrom": [[1.488, 1.186, 7.266], [3.356, 1.482, 9.931], [5.208, 3.607, 6.61], [2.001, 6.512, 8.831], [0.108, 1.765, 7.961], [2.524, 10.424, 7.04], [6.408, 7.879, 15.076], [6.947, 8.492, 13.699], [3.855, 3.586, 13.489], [6.763, 8.509, 10.648], [1.618, 2.548, 14.266], [10.142, 4.735, 8.26], [2.964, 9.984, 8.559], [5.866, 4.541, 14.952], [4.557, 9.849, 10.752], [8.202, 7.763, 12.989], [0.076, 7.246, 5.467], [5.132, 5.711, 12.739], [6.92, 10.474, 6.479], [4.497, 7.25, 10.776], [5.449, 0.636, 6.813], [6.545, 5.991, 6.752], [4.139, 5.829, 11.465], [3.738, 6.014, 6.475], [5.057, 3.62, 8.227], [6.754, 4.086, 10.315], [7.717, 6.801, 5.996], [5.443, 2.107, 6.133], [2.614, 6.814, 5.643], [1.752, 9.341, 6.108], [1.884, 7.284, 10.235], [5.653, 4.68, 9.29], [9.348, 0.839, 7.451], [1.266, 7.563, 7.835], [9.195, 7.945, 10.556], [9.539, 5.99, 7.44], [3.376, 6.123, 8.06], [2.532, 8.146, 12.698], [8.295, 4.123, 10.832], [9.103, 8.836, 6.582], [5.309, 8.526, 11.246], [0.531, 1.808, 9.575], [10.342, 3.314, 7.48], [1.236, 0.345, 11.434], [10.625, 2.211, 14.797], [9.23, 7.217, 6.396], [2.744, 2.496, 13.068], [4.592, 4.886, 14.034], [4.367, 4.834, 10.251], [9.192, 4.328, 9.495], [1.904, 1.58, 10.621], [4.172, 0.146, 9.438], [1.741, 7.045, 11.845], [9.929, 3.594, 15.309], [8.525, 5.508, 11.693], [0.202, 6.866, 12.34], [9.145, 6.984, 11.878], [7.96, 9.428, 8.676], [1.917, 2.851, 11.653], [8.499, 10.472, 11.212], [6.523, 4.466, 6.184], [3.907, 4.44, 6.047], [3.986, 0.092, 6.293], [8.173, 9.191, 10.27], [1.427, 7.761, 6.218], [8.323, 10.082, 7.249], [8.612, 2.754, 11.628], [2.622, 5.677, 12.005], [5.176, 6.732, 6.285], [1.083, 5.178, 8.871], [6.45, 5.825, 8.403], [5.37, 0.556, 8.432], [8.114, 1.938, 18.188], [4.761, 6.254, 16.86], [8.181, 4.757, 20.479], [9.945, 0.787, 18.627], [6.558, 9.62, 16.25], [1.118, 6.322, 16.579], [8.181, 8.538, 21.858], [1.186, 7.291, 20.276], [4.681, 4.763, 20.488], [6.432, 5.874, 20.762], [4.679, 8.541, 21.863], [10.928, 1.323, 16.247], [6.431, 0.629, 20.77], [1.181, 4.762, 20.488], [9.931, 1.992, 22.25], [6.679, 3.195, 17.663], [2.93, 1.997, 22.258], [4.681, 3.293, 21.882], [6.431, 1.994, 22.248], [1.202, 7.64, 18.182], [8.245, 7.341, 18.106], [2.864, 6.166, 18.593], [2.931, 9.689, 22.294], [2.931, 4.441, 22.301], [4.262, 3.765, 17.229], [7.207, 10.063, 14.122], [9.927, 4.437, 22.3], [1.184, 10.016, 20.478], [4.673, 2.044, 20.295], [6.564, 8.645, 18.095], [2.93, 7.247, 22.241], [4.616, 8.762, 16.456], [8.18, 2.039, 20.293], [1.518, 3.839, 17.236], [3.461, 1.115, 12.898], [6.493, 6.124, 18.658], [8.072, 0.645, 16.667], [2.953, 5.241, 16.757], [9.776, 1.33, 13.745], [4.669, 7.292, 20.277], [9.822, 9.963, 16.979], [1.183, 8.539, 21.863], [6.433, 9.685, 22.29], [2.931, 0.635, 20.776], [8.181, 10.012, 20.472], [1.149, 9.21, 16.783], [2.88, 9.645, 14.783], [4.679, 10.016, 20.478], [3.111, 10.043, 16.628], [1.181, 3.292, 21.882], [4.84, 2.033, 18.03], [9.932, 7.242, 22.23], [0.972, 2.172, 18.096], [9.931, 5.873, 20.762], [2.931, 5.879, 20.767], [4.76, 7.656, 18.221], [6.424, 0.912, 18.755], [6.434, 4.439, 22.3], [9.675, 3.306, 18.102], [2.843, 1.207, 18.268], [6.429, 7.245, 22.228], [1.183, 2.044, 20.295], [8.181, 3.29, 21.878], [9.877, 8.625, 18.512], [9.99, 6.102, 18.62], [9.93, 9.682, 22.288], [8.48, 8.602, 16.432], [6.297, 4.964, 16.82], [9.932, 0.629, 20.771], [3.481, 5.836, 14.803], [8.179, 7.286, 20.274], [10.115, 4.864, 16.847], [9.967, 1.319, 11.378], [3.852, 7.947, 14.314], [5.486, 8.523, 12.867], [8.004, 0.985, 12.971], [4.937, 0.735, 16.559], [2.998, 8.736, 18.363], [8.223, 5.723, 16.721], [2.363, 10.076, 12.913]]}, "run_times": ["melt and quench of 2 cells with the learned potential PET-MAD, 64 runs (152 atoms): 2,771 to 5,399 s each on 4 vCPUs (AMD EPYC, Intel Xeon).", "r²SCAN relaxation, 128 runs (152 atoms): 72 to 537 s each on 16 vCPUs (AMD EPYC, Intel Xeon).", "HSE06 single point, 4 runs (152 atoms): 340 to 747 s each on 16 vCPUs (AMD EPYC, Intel Xeon)."]}